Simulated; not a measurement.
{"material": "amorphous Si₃₄Sn₇Te₅₉", "family": "selector and phase-change alloys", "design": {"base": "Te", "second": "Si", "second_percent": 34, "third": "Sn", "third_percent": 7, "fourth": null, "fourth_percent": 0}, "nominal_atomic_percent": {"Si": 34.0, "Sn": 7.0, "Te": 59.0}, "method": "One cell of this glass, which learned potentials quenched from the melt and DFT then relaxed. One cell's values scatter about the glass's. The melts were cooled under a load, which was chosen to bring six trial glasses near their measured densities. So fast a quench leaves more disorder than a real glass has, and the composition may really crystallise or unmix. VASP then calculated the cells in r²SCAN+rVV10 at one k-point, without spin. A cell counts as relaxed if no force is over 0.15 eV/Å. A learned potential proposes how the ions follow a strain or a field, and directions in which it slides are pinned. That can leave one cell's modulus a fifth too high. The moduli are Voigt's averages, an upper bound. Neighbours are counted within 0.4 Å of the sum of their covalent radii but not across four-membered rings, and their means are over the atoms. The mean bond length averages each kind of bond's median. The formation energy is from the elements' crystals and molecules, whose runs had their own cutoff and k-meshes, with no correction. The electrons' responses are plain r²SCAN's. The spectrum is of independent electrons on a finer mesh, with the empty bands raised by HSE06's shift. Tauc's line is fitted where α is 100,000 to 400,000 per cm. The index is at 1550 nm, from that spectrum alone. The index leaves out the defects' absorption, below the Tauc gap or under 0.25 eV in r²SCAN. A nearly gapless cell's index can be a fifth from the others'.", "check_against_measurements": {"summary": "Against measurements on chalcogenide films and glasses, this method's mean error, and its root-mean-square error in a change, were: density 3% low and 4% (32 cases, and 1 with no value); Young's modulus 14% low and 20% (32 cases); index 7% high and 11% (18 cases); dielectric constant κ 4% high and 24% (8 cases, and 2 with no value); Tauc gap 22% low and 29% (27 cases). Over amorphous materials of all sorts, they were 1% high and 2% for 50 bond lengths, and 1% high and 13% for 53 coordination numbers. Between like materials the Tauc gap did no better than predicting no change. There were too few cases to judge dielectric constant κ. No formation energy or thermal conductivity was compared.", "properties": {"density": {"bar": "met", "least_change_taken_as_resolved": "10%"}, "Young's modulus": {"bar": "missed, with an error in a change of 20%, against a bar of 13% and 44% for predicting no change", "least_change_taken_as_resolved": "22%"}, "refractive index": {"bar": "missed, with an error in a change of 11%, against a bar of 3.5% and 22% for predicting no change", "least_change_taken_as_resolved": "13%"}, "mean bond length": {"bar": "missed, with an error in a change of 2.7% among films, against a bar of 2% and 22% for predicting no change", "least_change_taken_as_resolved": "4%"}, "mean coordination number": {"bar": "missed, with an error in a change of 13% (15% among films), against a bar of 10% and 69% for predicting no change", "least_change_taken_as_resolved": "17%"}}, "failed": {"Tauc gap, between like materials": "an error in a change of 29%, against a bar of 9% and 24% for predicting no change"}}, "doubts": ["Its gap in r²SCAN is under 0.25 eV on the spectrum's finer mesh, and defect levels often inflate such a cell's ε∞, which here is 10.5."], "atoms_in_the_cell": {"Si": 34, "Sn": 7, "Te": 59}, "density_g_per_cm3": 4.405, "youngs_modulus_gpa": 18.124, "mean_coordination": 2.84, "mean_bond_length_angstrom": 2.606, "formation_energy_ev_per_atom": 0.0, "static_dielectric_constant": 19.258, "refractive_index": 3.103, "tauc_gap_ev": 1.277, "bulk_modulus_gpa": 13.835, "shear_modulus_gpa": 7.071, "electronic_dielectric_constant": 10.478, "hse06_gap_between_levels_at_gamma_ev": 0.514, "failures": [], "structure_from_the_learned_potential": {"cubic_cell_side_angstrom": 15.071, "positions_angstrom": {"Si": [[6.018, 15.07, 4.278], [9.549, 10.88, 8.573], [0.982, 9.609, 3.645], [1.722, 8.566, 7.241], [1.382, 11.661, 13.344], [4.567, 14.207, 0.792], [4.376, 6.217, 7.078], [11.122, 9.283, 9.232], [10.4, 12.054, 0.836], [11.653, 1.445, 9.044], [4.114, 14.951, 2.99], [14.967, 7.606, 4.026], [2.412, 7.877, 14.031], [5.867, 1.12, 12.906], [6.049, 6.497, 1.1], [6.604, 13.59, 14.837], [2.923, 7.068, 10.447], [12.66, 3.968, 0.87], [5.846, 10.08, 10.305], [4.92, 8.135, 11.149], [10.926, 14.486, 8.062], [1.38, 12.305, 0.557], [9.682, 6.144, 1.916], [3.724, 11.379, 12.738], [0.923, 6.739, 5.971], [5.731, 12.736, 12.777], [8.096, 13.138, 6.1], [5.063, 15.04, 6.469], [11.262, 3.354, 12.515], [2.488, 7.178, 1.241], [12.744, 7.562, 6.898], [4.265, 9.058, 13.201], [14.75, 15.029, 7.609], [2.739, 14.573, 6.217]], "Sn": [[12.808, 11.159, 13.231], [8.303, 3.305, 9.962], [13.152, 0.3, 14.832], [14.77, 13.947, 3.68], [5.368, 3.408, 5.058], [8.601, 7.199, 5.42], [8.632, 7.415, 13.312]], "Te": [[0.979, 10.672, 5.957], [4.234, 8.715, 7.081], [11.243, 9.127, 11.709], [11.812, 6.319, 0.527], [3.718, 11.382, 10.131], [10.837, 2.528, 14.9], [12.9, 13.495, 6.792], [1.716, 13.708, 8.356], [3.677, 0.818, 14.223], [0.896, 14.719, 1.075], [10.064, 5.239, 11.452], [9.823, 4.914, 4.066], [9.01, 8.593, 2.158], [10.925, 3.329, 7.706], [13.238, 9.826, 7.971], [7.426, 1.971, 3.706], [3.283, 8.913, 2.917], [6.423, 7.452, 3.382], [7.966, 5.052, 0.276], [14.214, 5.544, 7.288], [12.249, 0.437, 2.648], [5.302, 2.11, 7.665], [14.751, 11.04, 2.001], [0.286, 6.196, 1.97], [6.136, 8.705, 14.882], [3.817, 11.777, 0.954], [13.422, 3.22, 3.064], [13.624, 4.168, 12.168], [2.949, 5.438, 5.097], [3.982, 5.128, 1.109], [3.304, 5.033, 9.033], [14.114, 1.296, 9.639], [5.995, 12.927, 7.563], [0.418, 9.285, 13.393], [9.836, 11.271, 6.113], [2.88, 13.024, 4.199], [10.356, 1.281, 11.299], [6.851, 6.574, 11.183], [7.311, 9.691, 8.301], [14.702, 3.397, 14.585], [5.826, 14.538, 11.018], [6.016, 3.423, 12.101], [10.582, 7.034, 8.118], [0.958, 8.507, 9.653], [6.796, 5.491, 7.076], [9.213, 0.319, 6.467], [7.905, 11.606, 0.636], [0.901, 1.226, 5.651], [2.26, 5.814, 12.565], [3.124, 2.11, 3.311], [14.872, 12.949, 11.912], [7.807, 0.645, 14.466], [7.417, 10.951, 12.082], [12.527, 8.047, 4.402], [10.962, 13.394, 13.871], [11.309, 9.713, 0.586], [9.995, 12.967, 9.912], [7.253, 12.956, 3.767], [11.189, 12.814, 3.047]]}}, "structure_relaxed_by_dft": {"cubic_cell_side_angstrom": 15.199, "positions_angstrom": {"Si": [[5.898, 0.039, 4.448], [9.626, 11.0, 8.572], [1.082, 9.546, 3.604], [1.834, 8.605, 7.213], [1.488, 11.784, 13.468], [4.609, 14.303, 0.9], [4.448, 6.316, 7.128], [11.212, 9.392, 9.194], [10.588, 12.195, 0.79], [11.687, 1.426, 9.173], [4.042, 15.074, 3.071], [0.008, 7.532, 3.992], [2.466, 8.026, 14.098], [5.985, 1.135, 13.186], [6.217, 6.699, 1.016], [6.682, 13.709, 15.105], [3.033, 7.287, 10.504], [12.81, 4.072, 0.815], [5.977, 10.257, 10.475], [5.035, 8.301, 11.268], [10.938, 14.613, 8.184], [1.437, 12.315, 0.58], [9.867, 6.268, 1.862], [3.838, 11.509, 12.902], [0.979, 6.747, 5.996], [5.837, 12.859, 13.016], [8.069, 13.316, 6.195], [4.88, 15.022, 6.606], [11.312, 3.406, 12.607], [2.581, 7.236, 1.15], [12.909, 7.579, 6.864], [4.343, 9.188, 13.322], [14.764, 15.03, 7.767], [2.575, 14.57, 6.305]], "Sn": [[12.955, 11.313, 13.178], [8.262, 3.248, 10.22], [13.277, 0.387, 14.949], [14.403, 13.77, 3.55], [5.027, 3.154, 5.366], [8.593, 7.148, 5.412], [8.787, 7.473, 13.257]], "Te": [[1.004, 10.647, 5.901], [4.356, 8.818, 7.089], [11.249, 9.258, 11.678], [12.026, 6.459, 0.504], [3.812, 11.544, 10.314], [10.917, 2.665, 15.012], [12.865, 13.603, 6.87], [1.527, 13.548, 8.381], [3.725, 0.675, 14.342], [0.737, 14.668, 1.146], [10.113, 5.261, 11.472], [9.967, 5.0, 4.029], [9.22, 8.729, 2.126], [11.036, 3.31, 7.8], [13.331, 9.876, 7.885], [7.276, 2.116, 4.105], [3.402, 8.92, 2.871], [6.632, 7.728, 3.299], [8.115, 5.17, 0.277], [14.401, 5.557, 7.31], [12.311, 0.62, 2.69], [4.972, 1.959, 7.909], [14.953, 10.883, 1.906], [0.536, 6.016, 2.041], [6.316, 8.877, 14.886], [3.896, 11.86, 1.038], [13.501, 3.347, 3.052], [13.647, 4.264, 12.224], [3.074, 5.563, 5.107], [4.184, 5.268, 1.003], [3.432, 5.199, 9.14], [14.12, 1.13, 9.828], [5.976, 12.986, 7.665], [0.49, 9.421, 13.368], [9.796, 11.44, 6.104], [2.859, 13.095, 4.25], [10.367, 1.308, 11.45], [6.882, 6.632, 11.223], [7.406, 9.773, 8.46], [14.817, 3.469, 14.594], [6.036, 14.696, 11.279], [6.176, 3.469, 12.44], [10.729, 7.116, 8.095], [1.051, 8.643, 9.618], [6.715, 5.249, 6.803], [9.168, 0.368, 6.666], [8.068, 11.753, 0.74], [0.76, 1.149, 5.904], [2.261, 6.011, 12.573], [3.003, 2.109, 3.434], [15.158, 13.224, 12.123], [7.883, 0.656, 14.801], [7.569, 11.146, 12.24], [12.761, 7.933, 4.335], [11.181, 13.58, 13.974], [11.546, 9.889, 0.49], [9.922, 13.081, 9.963], [7.295, 13.274, 3.814], [11.359, 13.001, 3.03]]}}, "run_times": ["melt and quench on a learned NEP in LAMMPS, and an anneal on PET-MAD-S 1.6, 6 runs (100 atoms): 632 to 651 s each on 4 vCPUs (Intel Xeon).", "r²SCAN+rVV10 relaxation in VASP, 6 runs (100 atoms): 840 to 2,911 s each on 16 vCPUs (AMD EPYC).", "r²SCAN response to a field in VASP, 4 runs (100 atoms): 2,096 to 3,834 s each on 16 vCPUs (AMD EPYC, Intel Xeon).", "r²SCAN+rVV10 force constants in VASP, 4 runs (100 atoms): 720 to 1,224 s each on 16 vCPUs (AMD EPYC, Intel Xeon).", "r²SCAN+rVV10 elastic constants in VASP, 6 runs (100 atoms): 1,089 to 2,353 s each on 16 vCPUs (AMD EPYC).", "HSE06 levels in VASP, 4 runs (100 atoms): 158 to 1,251 s each on 16 vCPUs (AMD EPYC).", "r²SCAN optical spectrum in VASP, 4 runs (100 atoms): 663 to 1,163 s each on 16 vCPUs (AMD EPYC)."]}